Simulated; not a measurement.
{"series": "Core levels after adsorption of the compounds M(NEtMe)4 on bare Cu(111)", "what_changes": "the central atom M", "about": "These values are gathered from the members' own records, and the series may have further members that aren't given here. A pair of members is compared in the methods that have both. The methods disagree on it if two put it in opposite orders, each by more than any stated margin, and it's otherwise too close to tell if one is within that margin. Signs are counted likewise. A percentage is null where the mean size is within the margin. Agreement between methods doesn't show that they're right.", "quantities": [{"quantity": "shift of the named atom's line from the free molecule's, in eV", "methods_and_checks": ["Plane-wave PAW DFT in VASP 6.6.1, as the difference of total energies with and without a core hole, corrected on a surface for the hole's periodic images. Each functional takes the same structure, which r²SCAN+rVV10 in our DFT code relaxed, mostly from a learned potential's proposal. Each element's binding energies are tied to one measured line, so the functionals' agreement on their size shows little, and it's their changes between members that test them. The runs have a frozen core, and on our test molecules r²SCAN's 2p shifts of Al, Si, P and S were on average 6 to 7% larger than all-electron PySCF's, by up to 0.6 eV, and some metals' were off by as large a share or more. A small shift whose initial- and final-state parts nearly cancel can be off by a larger one. A member with unlike atoms of an element gives the sort that its note names. Unless the quantity names an element, that atom can be of another element from one member to the next, as the one that binds comes first. Outside metals each face has its own zero, its vacuum level, so a change of binding energy between faces includes that of their potentials, and spectra wouldn't show it as it stands. Members can differ in their site and coverage, and their own records have the known errors."], "members": [{"member": "Zr(NEtMe)4", "note": "3d5/2 of Zr in Zr(NEtMe)4, bonded to 4 N, and to Cu of the surface; counted from free Zr(NEtMe)4's Zr bonded to 4 N; its sort is unchecked against measurements", "r²SCAN": 0.22, "RPBE": 0.04, "PBEsol": 0.27}, {"member": "Hf(NEtMe)4", "note": "4f7/2 of Hf in Hf(NEtMe)4, bonded to 4 N, and to Cu of the surface; counted from free Hf(NEtMe)4's Hf bonded to 4 N; its sort is unchecked against measurements", "r²SCAN": 0.32, "RPBE": 0.15, "PBEsol": 0.35}], "agreement": {"margin": 0.1, "all methods": {"on_each_member's_sign": {"agree": 1, "disagree": 0, "too_close_to_tell": 1}, "on_each_pair's_order": {"agree": 0, "disagree": 0, "too_close_to_tell": 1}}, "RPBE against r²SCAN": {"on_each_member's_sign": {"agree": 1, "disagree": 0, "too_close_to_tell": 1}, "on_each_pair's_order": {"agree": 0, "disagree": 0, "too_close_to_tell": 1}, "mean_difference": -0.175, "mean_absolute_difference_as_percent_of_the_mean_size": 64.8, "mean_absolute_difference_in_changes_between_members_as_percent_of_their_mean_size": null}, "PBEsol against r²SCAN": {"on_each_member's_sign": {"agree": 2, "disagree": 0}, "on_each_pair's_order": {"agree": 0, "disagree": 0, "too_close_to_tell": 1}, "mean_difference": 0.04, "mean_absolute_difference_as_percent_of_the_mean_size": 14.8, "mean_absolute_difference_in_changes_between_members_as_percent_of_their_mean_size": null}}}, {"quantity": "N 1s binding energy from the Fermi level, in eV", "methods_and_checks": ["Plane-wave PAW DFT in VASP 6.6.1, as the difference of total energies with and without a core hole, corrected on a surface for the hole's periodic images. Each functional takes the same structure, which r²SCAN+rVV10 in our DFT code relaxed, mostly from a learned potential's proposal. Each element's binding energies are tied to one measured line, so the functionals' agreement on their size shows little, and it's their changes between members that test them. The runs have a frozen core, and on our test molecules r²SCAN's 2p shifts of Al, Si, P and S were on average 6 to 7% larger than all-electron PySCF's, by up to 0.6 eV, and some metals' were off by as large a share or more. A small shift whose initial- and final-state parts nearly cancel can be off by a larger one. A member with unlike atoms of an element gives the sort that its note names. Unless the quantity names an element, that atom can be of another element from one member to the next, as the one that binds comes first. Outside metals each face has its own zero, its vacuum level, so a change of binding energy between faces includes that of their potentials, and spectra wouldn't show it as it stands. Members can differ in their site and coverage, and their own records have the known errors."], "members": [{"member": "Zr(NEtMe)4", "note": "1s of N in Zr(NEtMe)4, bonded to 2 C and Zr, and to Cu of the surface; its sort is unchecked against measurements", "r²SCAN": 398.05, "RPBE": 398.1, "PBEsol": 398.2}, {"member": "Hf(NEtMe)4", "note": "1s of N in Hf(NEtMe)4, bonded to 2 C and Hf, and to Cu of the surface; its sort is unchecked against measurements", "r²SCAN": 398.12, "RPBE": 398.16, "PBEsol": 398.26}], "agreement": {"margin": 0.1, "all methods": {"on_each_member's_sign": {"agree": 2, "disagree": 0}, "on_each_pair's_order": {"agree": 0, "disagree": 0, "too_close_to_tell": 1}}, "RPBE against r²SCAN": {"on_each_member's_sign": {"agree": 2, "disagree": 0}, "on_each_pair's_order": {"agree": 0, "disagree": 0, "too_close_to_tell": 1}, "mean_difference": 0.045, "mean_absolute_difference_as_percent_of_the_mean_size": 0.0, "mean_absolute_difference_in_changes_between_members_as_percent_of_their_mean_size": null}, "PBEsol against r²SCAN": {"on_each_member's_sign": {"agree": 2, "disagree": 0}, "on_each_pair's_order": {"agree": 0, "disagree": 0, "too_close_to_tell": 1}, "mean_difference": 0.145, "mean_absolute_difference_as_percent_of_the_mean_size": 0.0, "mean_absolute_difference_in_changes_between_members_as_percent_of_their_mean_size": null}}}, {"quantity": "C 1s binding energy from the Fermi level, in eV", "methods_and_checks": ["Plane-wave PAW DFT in VASP 6.6.1, as the difference of total energies with and without a core hole, corrected on a surface for the hole's periodic images. Each functional takes the same structure, which r²SCAN+rVV10 in our DFT code relaxed, mostly from a learned potential's proposal. Each element's binding energies are tied to one measured line, so the functionals' agreement on their size shows little, and it's their changes between members that test them. The runs have a frozen core, and on our test molecules r²SCAN's 2p shifts of Al, Si, P and S were on average 6 to 7% larger than all-electron PySCF's, by up to 0.6 eV, and some metals' were off by as large a share or more. A small shift whose initial- and final-state parts nearly cancel can be off by a larger one. A member with unlike atoms of an element gives the sort that its note names. Unless the quantity names an element, that atom can be of another element from one member to the next, as the one that binds comes first. Outside metals each face has its own zero, its vacuum level, so a change of binding energy between faces includes that of their potentials, and spectra wouldn't show it as it stands. Members can differ in their site and coverage, and their own records have the known errors."], "members": [{"member": "Zr(NEtMe)4", "note": "1s of C in Zr(NEtMe)4, bonded to 2 H, N and C; its sort is unchecked against measurements", "r²SCAN": 285.58, "RPBE": 285.59, "PBEsol": 285.53}, {"member": "Hf(NEtMe)4", "note": "1s of C in Hf(NEtMe)4, bonded to 2 H, N and C; its sort is unchecked against measurements", "r²SCAN": 285.58, "RPBE": 285.58, "PBEsol": 285.52}], "agreement": {"margin": 0.1, "all methods": {"on_each_member's_sign": {"agree": 2, "disagree": 0}, "on_each_pair's_order": {"agree": 0, "disagree": 0, "too_close_to_tell": 1}}, "RPBE against r²SCAN": {"on_each_member's_sign": {"agree": 2, "disagree": 0}, "on_each_pair's_order": {"agree": 0, "disagree": 0, "too_close_to_tell": 1}, "mean_difference": 0.005, "mean_absolute_difference_as_percent_of_the_mean_size": 0.0, "mean_absolute_difference_in_changes_between_members_as_percent_of_their_mean_size": null}, "PBEsol against r²SCAN": {"on_each_member's_sign": {"agree": 2, "disagree": 0}, "on_each_pair's_order": {"agree": 0, "disagree": 0, "too_close_to_tell": 1}, "mean_difference": -0.055, "mean_absolute_difference_as_percent_of_the_mean_size": 0.0, "mean_absolute_difference_in_changes_between_members_as_percent_of_their_mean_size": null}}}, {"quantity": "shift from the substrate's own line, of a surface atom that the species has changed, in eV", "methods_and_checks": ["Plane-wave PAW DFT in VASP 6.6.1, as the difference of total energies with and without a core hole, corrected on a surface for the hole's periodic images. Each functional takes the same structure, which r²SCAN+rVV10 in our DFT code relaxed, mostly from a learned potential's proposal. Each element's binding energies are tied to one measured line, so the functionals' agreement on their size shows little, and it's their changes between members that test them. The runs have a frozen core, and on our test molecules r²SCAN's 2p shifts of Al, Si, P and S were on average 6 to 7% larger than all-electron PySCF's, by up to 0.6 eV, and some metals' were off by as large a share or more. A small shift whose initial- and final-state parts nearly cancel can be off by a larger one. A member with unlike atoms of an element gives the sort that its note names. Unless the quantity names an element, that atom can be of another element from one member to the next, as the one that binds comes first. Outside metals each face has its own zero, its vacuum level, so a change of binding energy between faces includes that of their potentials, and spectra wouldn't show it as it stands. Members can differ in their site and coverage, and their own records have the known errors."], "members": [{"member": "Zr(NEtMe)4", "note": "2p3/2 of surface Cu bonded to 9 Cu, and to N of the species; its sort is unchecked against measurements", "r²SCAN": -0.24, "RPBE": -0.25, "PBEsol": -0.25}, {"member": "Hf(NEtMe)4", "note": "2p3/2 of surface Cu bonded to 9 Cu, and to N of the species; its sort is unchecked against measurements", "r²SCAN": -0.24, "RPBE": -0.24, "PBEsol": -0.25}], "agreement": {"margin": 0.1, "all methods": {"on_each_member's_sign": {"agree": 2, "disagree": 0}, "on_each_pair's_order": {"agree": 0, "disagree": 0, "too_close_to_tell": 1}}, "RPBE against r²SCAN": {"on_each_member's_sign": {"agree": 2, "disagree": 0}, "on_each_pair's_order": {"agree": 0, "disagree": 0, "too_close_to_tell": 1}, "mean_difference": -0.005, "mean_absolute_difference_as_percent_of_the_mean_size": 2.1, "mean_absolute_difference_in_changes_between_members_as_percent_of_their_mean_size": null}, "PBEsol against r²SCAN": {"on_each_member's_sign": {"agree": 2, "disagree": 0}, "on_each_pair's_order": {"agree": 0, "disagree": 0, "too_close_to_tell": 1}, "mean_difference": -0.01, "mean_absolute_difference_as_percent_of_the_mean_size": 4.2, "mean_absolute_difference_in_changes_between_members_as_percent_of_their_mean_size": null}}}]}